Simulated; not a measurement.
{"formula": "Ti5Nb5Ge6", "space_group": "Amm2", "property": "Bader charges", "method": {"name": "r²SCAN, with Bader's analysis of the density", "program": "our DFT code", "known_error": "In our tests on over 100 crystals, our DFT code's and VASP's mean charges of an element differed by 0.01 e in the median, and by about 0.3 e at most, in perchlorates, where our DFT code's match a calculation with all the electrons."}, "notes": ["Sites are numbered by element in the order of the structure's list, and are given only where an element's atoms differ by 0.05 e or more.", "A Bader charge is not an oxidation state: in a salt it's usually smaller, and in an alloy it also counts how the atoms share the space.", "Our own script averages the atoms' charges, and gives any maximum of the density on a bond between two like atoms of a non-metal or metalloid to those atoms.", "Electrons between the atoms, as in an electride, count as an atom's unless the density has a maximum there."], "caution": "The crystal's structure or ground state is in some doubt; see the notes after the results.", "values": {"mean_charges_e": {"Ti": 1.13, "Nb": 0.65, "Ge": -1.49}, "charges_of_unlike_sites_e": {"Ti1": 1.23, "Ti2": 1.11, "Ge1": -1.47, "Ge2": -1.48, "Ge3": -1.55, "Ge4": -1.44}, "mean_basin_volumes_Å3": {"Ti": 10.8, "Nb": 17.1, "Ge": 20.1}}, "structure": {"cell": {"a": 5.177, "b": 13.416, "c": 7.492}, "sites": [["Ti", "2a", 0, 0, 0], ["Ti", "8f", 0.2482, 0.1661, 0.2741], ["Nb", "2b", 0.5, 0, 0.5701], ["Nb", "4d", 0, 0.1277, 0.6409], ["Nb", "4e", 0.5, 0.1217, 0.8933], ["Ge", "2a", 0, 0, 0.371], ["Ge", "2b", 0.5, 0, 0.1743], ["Ge", "4d", 0, 0.1944, 0.9692], ["Ge", "4e", 0.5, 0.201, 0.5727]], "relaxed_in": "r²SCAN", "starting_structure": "a calculated one from the Alexandria database"}, "ground_state": {"method": "r²SCAN", "program": "our DFT code", "energy_above_hull_meV_per_atom": 46, "magnetic_order": "none"}, "notes_on_the_results": {"notes": ["The remaining notes are on the crystal's structure and ground state.", "Learned potentials relaxed some other structures of this formula and put them higher, and DFT didn't calculate them, so one may still be lower."]}, "run_times": {"this_property": ["Our DFT code, r²SCAN single point with Bader charges (16 atoms, 360 k-points): 24 s on 16 vCPUs (AMD EPYC)."]}}